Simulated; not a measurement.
{"formula": "CoCrRuO6", "space_group": "P4_2nm", "property": "Mössbauer parameters", "of": {"nucleus": "99Ru"}, "method": {"name": "r²SCAN", "program": "dft", "known_error": "In our tests its isomer shifts missed 11 measured ones by 0.06 mm/s on average, of a range of 1.9."}, "notes": ["The parameters are for atoms at rest. Velocities are for the γ ray of 89.4 keV. They are calculated without the U, on the structure and in the magnetic order that r²SCAN+U gave. The coupling is eQVzz, for the excited level's tabulated quadrupole moment Q of +231 mb (Stone, IAEA, INDC(NDS)-0833, 2021).", "The hyperfine field rests on the calculated magnetic order, leaves out its orbital and dipolar parts, which can be as large, and isn't given as a value. In our tests on two oxides, with parallel spins, it was 0.9 and 2.9 times the measured one.", "The isomer shift is against Ru metal, from the density at the nucleus by a straight line that is fitted to the measured shifts of 11 sites. Four of those are complex ions, which we calculated in salts of our own choice. We haven't compared this nucleus's calculated couplings with measured ones.", "The gradients are those of the magnetic state, whose order, uneven filling of the orbitals or slight distortion can give a site a gradient or an asymmetry that the structure's symmetry forbids.", "The gradient at Ru depends on how its open d shell is filled, which spin–orbit coupling, left out here, can change. In our tests on four salts of Fe with nearly degenerate d orbitals, the splittings were mostly 1.6 to 3 times too large.", "Where the asymmetry is near 1, the signs and Vzz's axis say little.", "The remaining notes are on the crystal's structure and ground state.", "r²SCAN+U can choose the wrong magnetic order, or give one to a crystal that really has none."], "caution": "The crystal's structure or ground state is in some doubt; see the notes after the results.", "values": {"sites": {"Ru": {"isomer_shift_mm_per_s": 0.02, "quadrupole_coupling_mm_per_s": -1.24, "Vzz_1e21_V_per_m2": -16.1, "asymmetry": 0.97, "Vzz_axis": "along c", "contact_hyperfine_field_T": null}}}, "structure": {"cell": {"a": 4.403, "c": 8.853}, "sites": [["Co", "2a", 0, 0, 0], ["Cr", "2a", 0, 0, 0.3336], ["Ru", "2a", 0, 0, 0.6655], ["O", "4c", 0.1961, 0.1961, 0.8365], ["O", "4c", 0.1969, 0.1969, 0.1645], ["O", "4c", 0.199, 0.199, 0.4972]], "relaxed_in": "r²SCAN+U (U = 2.3 eV on Co and 1 eV on Cr)", "starting_structure": "a calculated one from the Alexandria database"}, "ground_state": {"method": "r²SCAN+U", "program": "dft", "energy_above_hull_meV_per_atom": 53, "magnetic_order": "ferromagnetic", "kind_of_order_is_decided_in_this_method": false}, "notes_on_the_results": {"notes": ["At Ru the calculation gives a contact hyperfine field of +5.1 T, counted as positive along the crystal's net spin moment.", "By Löwdin's projections, Ru's d orbitals hold 6.14 electrons, and dxy + dx²−y² − (dxz + dyz)/2 − dz² is −0.31, with z along the axis of Vzz. These counts move charge from anions to cations, so they compare only between sites with like neighbours, and to about 0.03 electron. A positive imbalance makes Vzz more positive, but uneven p orbitals, which aren't counted, often outweigh it.", "The remaining notes are on the crystal's structure and ground state.", "The magnetic order is undecided, since the lowest states are too close to rank with confidence.", "The electrons with a U may settle in several states, and this is the lowest that a search found in this cell.", "The crystal comes out as a metal with its U, which suits insulators: a U favours moments, and an order of charges or orbitals that would open a gap can be missed.", "The ground state leaves out spin–orbit coupling, which is strong on Ru, and can change or remove the moments, and with them the order and any gap."]}, "run_times": {"this_property": ["r²SCAN single point (18 atoms, 75 k-points, spin-polarised): 3.6 min on 4 vCPUs (Intel Xeon).", "r²SCAN single point, 2 runs (18 atoms, 512 k-points, spin-polarised): 34 to 93 s each on 16 vCPUs.", "r²SCAN single point with electric field gradients, 2 runs (18 atoms, spin-polarised): 30 s (512 k-points) and 64 s (1,000 k-points) on 16 vCPUs (AMD EPYC).", "Together these used 74 vCPU-minutes."]}}